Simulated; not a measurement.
{"step": "AlH2Cl* → AlH2* + Cl*", "face": "Mo(110)", "about": "Part of a network of reactions for the thermal atomic layer deposition of Mo on itself. The slab was cut from the crystal at rev-vdW-DF2's lattice (a = 3.149 Å), and is 6.7 Å thick, with its lowest 50% of atoms held. In rev-vdW-DF2's tests of this slab with Cl, CO and an adatom, a finer k-mesh than the energies' moved an energy of adsorption by up to 0.03 eV (1.5%), a wider cell (where the site was the same) by 0.02 eV (0.8%), and more held layers by 0.02 eV (0.9%), where the percentages are of those energies' mean size. ", "method": "Plane-wave PAW DFT in our DFT code. rev-vdW-DF2 made the structures and vibrations, from starts that learned potentials proposed, and r²SCAN+rVV10, optB88-vdW and RPBE are single points on those structures. optB88-vdW is close kin to rev-vdW-DF2, so their agreement shows little, and RPBE has no dispersion, so it binds large fragments too weakly. A star marks what is adsorbed. Each fragment is alone in its cell on a clean face, where a film that grows is crowded and rough. Energies are electronic, with no zero-point energy unless they say so. The slab is Mo64, with its lowest 32 atoms held, in a cell of 1.12 nm² by 22.5 Å, with a dipole correction. Its k-mesh is 2×2 shifted for structures and 3×3 for energies, which are extrapolated from a Gaussian smearing of 0.2 eV. Each energy had a search for lower electronic states. rev-vdW-DF2's also tested for a magnet, and the other methods have spin only where it found one. Wavenumbers are with the slab held still, so by the reduced mass the stretch of a bond to one of its atoms is too low, by up to about half where that atom is much the lighter. Reactants and products are each at their lowest found, and apart, from runs that aren't among those timed here. Free molecules and solids were relaxed in rev-vdW-DF2 too, in cells and meshes of their own, and each method has one cutoff for them and the slab. Atoms count as bonded within 1.22 times the sum of their covalent radii plus 0.1 Å, and hollows of different stacking aren't told apart.", "search": "The learned potential PET-MAD began 36 scans and 80 guesses with the bonds half made, and refined the lowest, which it also tried at 24 other places. Another learned potential climbed from 32 copies of the lowest tops. DFT tried 2 of the lowest paths, and a lower one may exist. Moves between sites and conformers are taken to be faster than the step. One calculator jumped between all these structures, which is the likely cause of any warning on its trajectory's energy.", "known_errors": ["Against 15 barriers of small molecules on Ru, Rh, Ir and NiAl, derived from measurements (three are those of functionals that match molecular beams, one of them RPBE), the mean absolute error was 0.41 eV (46% of the mean size) in rev-vdW-DF2, 0.50 (55%) in r²SCAN+rVV10, 0.35 (39%) in optB88-vdW and 0.16 (18%) in RPBE. On average rev-vdW-DF2 put the 7 from the gas 0.56 eV (77%) too low, the 5 splittings on the surface 0.29 eV (31%) too low and the 3 recombinations 0.28 eV (22%) too high. In rev-vdW-DF2, 29 differences between them of over 0.2 eV (0.87 on average) were 58% off, and 86% had the right sign. So rev-vdW-DF2 missed our pass mark (0.2 eV and 25%, with differences under 50% off and 85% right in sign). RPBE met it. Trends between faces are barely tested. No measured case had a halogen, a precursor or a large ligand, or was on Mo or a silicide.", "In all 26 whole reactions that were checked against tabulated enthalpies (of metal halides, carbonyls and RuO₄), all four methods put the way from the gaseous precursor to the film too far uphill, by a mean 1.6 to 1.9 eV a molecule (47% to 57% of the mean size). Their spread doesn't show this error, and how it's shared among the steps is unknown.", "A random 162 steps were searched again on PET-MAD alone, about three times as hard and from another seed. In rev-vdW-DF2 its top was over 0.1 eV lower (about 14% of a typical barrier) in 24, and that much higher in 11. Only 10 of the lower ones were converged saddles that lead to the products, and those were at most 0.5 eV lower.", "As a test of the program alone, VASP made r²SCAN+rVV10 single points on the same structures for 1099 steps of smaller fragments without spin. Its barriers differed from our DFT code's by a mean 0.004 eV (0.6% of their mean size), and by at most 0.03."], "outcome": "On the lowest proposed path DFT found no saddle, and its start relaxed straight to the products. The top is no stationary point: DFT relaxed it with its reacting coordinates held where PET-MAD's path was highest, and with springs on any other bond within the adsorbate that was about to part.", "top_above_the_reactants_eV": {"r²SCAN+rVV10": 0.02, "RPBE": 0.31}, "top_above_the_free_molecule_eV": {"r²SCAN+rVV10": -3.43, "optB88-vdW": -3.0, "RPBE": -2.26, "signs": "agree"}, "reaction_energy_eV": {"rev-vdW-DF2": -0.22, "r²SCAN+rVV10": -0.2, "optB88-vdW": -0.19, "RPBE": 0.08, "range": "0.30 eV, 174% of their mean size (0.03 eV without RPBE)", "signs": "differ, but only by RPBE's"}, "rates": {"about": "By transition-state theory, at kT/h over the highest in free energy of the top and the two sides, with no tunnelling, diffusion or count of equivalent paths. Where two fragments meet, a constant is per site, and is to be multiplied by both coverages. The adsorbate's atoms vibrate harmonically on a rigid slab, with imaginary modes and those under 50 cm⁻¹ raised to that, which understates the entropy of what is loosely bound.", "°C": [200, 300, 400], "forward": {"rev-vdW-DF2_zero_point_change_to_the_top_eV": -0.02, "rev-vdW-DF2_prefactor_over_the_top_at_300_°C_per_s": "1.0e+12", "log10_rate_constant_per_s": {"rev-vdW-DF2": [12.2, 12.2, 12.2], "r²SCAN+rVV10": [11.9, 12.0, 12.0], "optB88-vdW": [12.1, 12.1, 12.1], "RPBE": [8.8, 9.4, 9.8], "range": [3.4, 2.8, 2.4], "range_without_RPBE": [0.3, 0.2, 0.2]}}, "backward": {"rev-vdW-DF2_zero_point_change_to_the_top_eV": 0.0, "rev-vdW-DF2_prefactor_over_the_top_at_300_°C_per_s": "1.3e+12", "log10_rate_constant_per_s": {"rev-vdW-DF2": [9.9, 10.3, 10.6], "r²SCAN+rVV10": [9.7, 10.1, 10.4], "optB88-vdW": [10.0, 10.3, 10.6], "RPBE": [9.6, 10.0, 10.3], "range": [0.4, 0.3, 0.3], "range_without_RPBE": [0.3, 0.2, 0.2]}}, "from_the_gas": {"about": "Of an ideal gas that is trapped at every collision, and then either leaves or takes this step, on 15 sites a nm².", "collisions_per_site_and_s_at_10_Pa": [10000.0, 9100.0, 8400.0], "log10_chance_per_collision": {"rev-vdW-DF2": [0.0, 0.0, 0.0], "r²SCAN+rVV10": [0.0, 0.0, 0.0], "optB88-vdW": [0.0, 0.0, 0.0], "RPBE": [0.0, 0.0, 0.0], "range": [0.0, 0.0, 0.0], "range_without_RPBE": [0.0, 0.0, 0.0]}}}, "in_rev-vdW-DF2": {"apart": {"AlH2Cl*": "Al to 3 Mo; H to 1 Mo (×2)", "AlH2*": "Al to 4 Mo; H to 1 Mo", "Cl*": "Cl to 3 Mo"}, "along_the_path": {"top": {"eV_against_the_top_on_the_structures_mesh": 0.0, "parting_Al1–Cl2_Å": 3.56, "bonded": "Al to 3 Mo; Cl to 3 Mo; H to 1 Mo"}, "after": {"eV_against_the_top_on_the_structures_mesh": 0.0, "parting_Al1–Cl2_Å": 3.31, "bonded": "Al to 3 Mo; Cl to 3 Mo; H to 1 Mo"}}, "at_the_top": {"bonds_to_the_slab_Å": {"Al1–Mo(s)": [2.6, 2.64, 3.32], "Cl2–Mo(s)": [2.51, 2.56, 2.59], "H4–Mo(s)": [1.83]}, "own_bonds_Å": {"Al1–H3": 1.59, "Al1–H4": 1.82}, "bader_charge_e": -0.51, "bader_charges_e": {"Al1": 1.4, "Cl2": -0.61, "H3": -0.69, "H4": -0.6}, "work_function_eV": {"clean": 4.84, "with_it": 4.87}, "d_band_centre_of_the_bonded_atoms_when_clean_eV": -0.21, "largest_move_of_a_slab_atom_Å": 0.12, "wavenumbers_cm-1": "37i 134 143 150 236 296 377 395 453 961 1475 1870", "structure_Å": "Al1 0.00 0.00 2.22; Cl2 0.80 -3.46 1.95; H3 -0.09 -0.09 3.80; H4 1.75 -0.25 1.81; Mo(s) -0.54 -2.47 0.07; Mo(s) -1.43 0.04 0.00; Mo(s) 1.42 0.05 0.03; Mo(s) 0.48 -5.13 0.04; Mo(s) 2.33 -2.60 0.03"}}, "notes": ["No barrier was sought between the gas and its adsorbed state."], "run_times": ["a search for a fragment's poses with the learned potential PET-MAD (68 atoms): 144 s on 16 vCPUs (Intel Xeon).", "a search for a step's saddles with the learned potential PET-MAD (68 atoms): 1,590 s on 16 vCPUs (Intel Xeon).", "rev-vdW-DF2 search for a saddle and its ends in our DFT code, with the learned potential PET-MAD choosing the steps, 2 runs (68 atoms): 702 to 934 s each on 16 vCPUs (AMD EPYC).", "rev-vdW-DF2 relaxation of a slab in our DFT code (64 atoms): 29 s on 16 vCPUs (AMD EPYC).", "rev-vdW-DF2 single point on a slab in our DFT code, with a search for lower electronic states, 3 runs (64 to 68 atoms): 19 to 242 s each on 16 vCPUs (AMD EPYC).", "r²SCAN+rVV10 single point on a slab in our DFT code, with a search for lower electronic states, 2 runs (64 to 68 atoms): 123 to 294 s each on 16 vCPUs (AMD EPYC, Intel Xeon).", "optB88-vdW single point on a slab in our DFT code, with a search for lower electronic states, 2 runs (64 to 68 atoms): 37 to 44 s each on 16 vCPUs (AMD EPYC).", "RPBE single point on a slab in our DFT code, with a search for lower electronic states, 2 runs (64 to 68 atoms): 32 to 53 s each on 16 vCPUs (AMD EPYC).", "searches for saddles and their ends with a learned potential, and not DFT (68 atoms): 11 s on one shared H100.", "rev-vdW-DF2 force constants of an adsorbate by finite differences in our DFT code (68 atoms): 251 s on 16 vCPUs (AMD EPYC)."]}